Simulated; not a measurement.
{"formula": "CrPt12Ga3", "space_group": "P4/mmm", "property": "orbital make-up of the electronic states", "method": {"name": "r²SCAN, with Löwdin's projections of the states", "program": "our DFT code", "known_error": "In our tests on 61 crystals, our DFT code and VASP agreed within 0.05 eV on a centre and 1 point on a share nine times in ten, but another choice of orbitals often changes a share by 10 to 60% of itself, and typically moves a centre by 0.1 eV, or by 0.3 for an early metal's d and 0.7 for a metal's p."}, "notes": ["Our DFT code projects the states on free atoms' orbitals, made orthogonal by Löwdin's method, and our own script averages over energy, so counts and shares are approximate.", "A shell's centre is the mean energy of the middle 80% of its filled states, over all its element's atoms, and its marks are the means around their 10% and 90% points. Its count includes its share of the bonds, so a formally empty shell has one too.", "Energies are from the Fermi level, and states are counted down to −12 eV, or −17 for Cr 3d, Ga 4s and Ga 4p. A shell may have gaps between its marks, so its centre is a mean and needn't be a level. Weight in a distant band can pull a mark far out, and the centre too.", "Densities of states are of both spins, and are converged to about 5%, except beside narrow peaks and in dips. Those at the Fermi level are averaged over about 0.1 eV, so beside a steep edge they take in its tail.", "The rest of the states lies in shells that aren't named, such as most elements' outer s, or in no orbital, as between the atoms. Most metals' empty p shells aren't projected on, so their neighbours' counts and shares take in part of that weight.", "These states are calculated without spin–orbit coupling, which would split Pt 5d.", "The remaining notes are on the crystal's structure and ground state.", "r²SCAN puts the magnetic metals Cr, Fe and Co too low in energy beside many of their compounds, so one that has been made can seem unstable, most of all where that element is among its competing phases.", "r²SCAN can give a metal moments that are too large, or that the real one lacks, and can choose the wrong order."], "caution": "The crystal's structure or ground state is in some doubt; see the notes after the results.", "values": {"filled_shells": {"Cr 3d": {"electrons_per_atom": 4.9, "centre_eV": -2.15, "lower_mark_eV": -5.3, "upper_mark_eV": -0.2}, "Pt 5d": {"electrons_per_atom": 8.9, "centre_eV": -3.54, "lower_mark_eV": -6.1, "upper_mark_eV": -1.1}, "Ga 4s": {"electrons_per_atom": 1.3, "centre_eV": -6.94, "lower_mark_eV": -9.8, "upper_mark_eV": -0.8}, "Ga 4p": {"electrons_per_atom": 2.1, "centre_eV": -5.03, "lower_mark_eV": -7.9, "upper_mark_eV": -1.7}}, "states_at_the_fermi_level_per_eV_per_atom": 0.9, "mean_states_per_eV_per_atom_in_ranges_from_the_fermi_level": {"−1.5 to 0 eV": 0.85, "−0.3 to 0 eV": 0.81, "0 to 0.3 eV": 0.71, "0 to 1.5 eV": 0.32}, "shares_at_the_fermi_level_percent": {"Pt 5d": 74, "Cr 3d": 19, "Ga 4p": 2, "Ga 4s": 1, "the rest": 4}, "states_at_the_fermi_level_per_eV_per_atom_of_its_element": {"Cr 3d": 2.7, "Pt 5d": 0.89, "Ga 4s": 0.049, "Ga 4p": 0.085}}, "structure": {"cell": {"a": 3.909, "c": 15.602}, "sites": [["Cr", "1a", 0, 0, 0], ["Pt", "1c", 0.5, 0.5, 0], ["Pt", "1d", 0.5, 0.5, 0.5], ["Pt", "2h", 0.5, 0.5, 0.2492], ["Pt", "4i", 0, 0.5, 0.124], ["Pt", "4i", 0, 0.5, 0.3747], ["Ga", "1b", 0, 0, 0.5], ["Ga", "2g", 0, 0, 0.2519]], "relaxed_in": "r²SCAN", "starting_structure": "a calculated one from the Alexandria database"}, "ground_state": {"method": "r²SCAN", "program": "our DFT code", "energy_above_hull_meV_per_atom": 19, "magnetic_order": "antiferromagnetic", "kind_of_order_is_decided_in_this_method": false}, "notes_on_the_results": {"notes": ["Within 1.5 eV of the Fermi level the density of states, per eV and atom and averaged over about 0.1 eV, is highest (1.20) at the lower end of that range. Within 1.5 eV of the Fermi level it is lowest (0.11) at +0.85 eV.", "The remaining notes are on the crystal's structure and ground state.", "The magnetic order is undecided, since the lowest states are too close to rank with confidence."]}, "run_times": {"this_property": ["Our DFT code, r²SCAN single point with density of states (32 atoms, 243 k-points, 867-point k-mesh for the density of states, spin-polarised): 10 min on 16 vCPUs (Intel Xeon)."]}}